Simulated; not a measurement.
{"formula": "Na3Si17", "space_group": "Fd-3m", "property": "relaxed structure and ground state", "method": {"name": "vdW-DF-cx", "program": "VASP 6.6.1", "in_general": "The crystal is relaxed with density functional theory in VASP, a plane-wave PAW code, using vdW-DF-cx, a nonlocal van der Waals functional, with spin. DFT starts from a learned potential's guess (PET-MAD or PET-OMat) where that lies near the starting structure, and from the starting structure too where the guess goes far. A few collinear magnetic orders are tried wherever a moment survives, and the relaxation keeps the starting symmetry unless such an order lowers it. All this is at 0 K, for perfectly ordered crystals, without zero-point energy, spin–orbit coupling or a Hubbard U. VASP gives the energies, forces and stresses, and our own optimiser moves the atoms and the cell, with the stress corrected for the finite cutoff."}, "values": {"volume_Å3_per_atom": 20.0, "density_g_per_cm3": 2.27, "formation_energy_eV_per_atom": -0.01, "band_gap_eV": 0.0, "magnetic_order": "none"}, "structure": {"origin_choice": 2, "cell": {"a": 14.737}, "sites": [["Na", "8a", 0.125, 0.125, 0.125], ["Na", "16d", 0.5, 0.5, 0.5], ["Si", "8b", 0.375, 0.375, 0.375], ["Si", "32e", 0.282, 0.282, 0.282], ["Si", "96g", 0.0675, 0.0675, 0.8713]], "relaxed_in": "vdW-DF-cx", "starting_structure": "a measured one from the Crystallography Open Database", "before_relaxation": {"space_group": "Fd-3m", "origin_choice": 2, "cell": {"a": 14.716}, "sites": [["Na", "8a", 0.125, 0.125, 0.125], ["Na", "16d", 0.5, 0.5, 0.5], ["Si", "8b", 0.375, 0.375, 0.375], ["Si", "32e", 0.282, 0.282, 0.282], ["Si", "96g", 0.0674, 0.0674, 0.8712]]}}, "measured": ["Measured at an unlisted temperature: a = 14.716 Å (Stefanoski et al., Crystal Growth & Design, 2013; COD 4507227). The relaxed volume is 0.4% larger. In the measured cell, the relaxed fractional coordinates put every atom within 0.01 Å of its measured place."], "notes_on_the_results": {"notes": ["Relaxed Na₃Si₁₇: space group Fd-3m, 40 atoms in the primitive cell, 20.00 Å³ per atom, 2.27 g/cm³", "Neighbours: Na1 has 28 Si (12 at 3.93 and 16 at 4.01 Å). Na2 has 20 Si (2 at 3.19, 6 at 3.28 and 12 at 3.38 Å). Si1 has 4 Si at 2.37 Å and 4 Na at 3.19 Å. Si2 has 4 Si (1 at 2.37 and 3 at 2.38 Å) and 3 Na at 3.28 Å. Si3 has 4 Si (2 at 2.36, 1 at 2.38 and 1 at 2.40 Å) and 2 Na at 3.38 Å [2 more Na at 3.93 to 4.01 Å].", "Formation energy: −0.010 eV per atom, from bcc Na (space group Im-3m) and Si (space group Fd-3m).", "Magnetism: no moments survive from a start with parallel spins.", "Band gap (vdW-DF-cx): none, so it is a metal. Its Fermi level lies about 0.8 eV above a gap of about 0.8 eV, with 6 electrons between them for every 40 atoms. The density of states at the Fermi level, averaged over about 0.1 eV, is 0.32 per eV per atom."]}, "run_times": {"this_calculation": ["The learned potential PET-MAD, first guess at the structure, which DFT may not use (40 atoms): 10 s on 4 vCPUs (Intel Xeon).", "VASP, vdW-DF-cx single point (40 atoms, 2×2×2 k-mesh, spin-polarised, light settings): 53 s on 32 vCPUs (AMD EPYC).", "The learned potential PET-OMat, finite-difference Hessian to precondition DFT's relaxation, 2 runs (40 atoms): 9 to 10 s each on 4 vCPUs (AMD EPYC).", "VASP, vdW-DF-cx relaxation, 2 runs (40 atoms, 3 steps): 2.7 min (3×3×3 k-mesh) and 4.9 min (4×4×4 k-mesh) on 32 vCPUs (AMD EPYC).", "VASP, vdW-DF-cx single point with band energies (40 atoms, 4×4×4 k-mesh, bands at 22 k-points): 3.6 min on 32 vCPUs (AMD EPYC).", "Together these used 6.5 vCPU-hours."]}}